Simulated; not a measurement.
{"material": "amorphous Hf₇₆Al₁₃Zr₁₁ oxide", "family": "amorphous high-κ oxides", "design": {"base": "Hf", "second": "Zr", "second_percent": 11, "third": "Al", "third_percent": 13, "fourth": null, "fourth_percent": 0, "nitrogen": 0}, "nominal_atomic_percent": {"Al": 4.43, "Hf": 25.89, "O": 65.93, "Zr": 3.75}, "method": "One cell of this glass, which learned potentials quenched from the melt and DFT then relaxed. One cell's values scatter about the glass's. Springs kept the hot anions from pairing. So fast a quench leaves more disorder than a real glass has, and the composition may really crystallise or unmix. VASP then calculated the cells in r²SCAN+rVV10 at one k-point, without spin. A cell counts as relaxed if no force is over 0.15 eV/Å. A learned potential proposes how the ions follow a strain or a field, and directions in which it slides are pinned. That can leave one cell's modulus a fifth too high. The moduli are Voigt's averages, an upper bound. Neighbours are counted within 1.32 times the cation's usual distance to its three nearest anions, and their means are over the cations. The mean bond length averages each kind of bond's median. The formation energy is from the elements' crystals and molecules, whose runs had their own cutoff and k-meshes, with no correction. The electrons' responses are plain r²SCAN's. The spectrum is of independent electrons on a finer mesh, with the empty bands raised by HSE06's shift. Tauc's line is fitted where α is 30,000 to 200,000 per cm, and no gap is given where it ends well below the cells' lowest transitions. The index is at 633 nm, from ε∞ in a finite field, with that spectrum's dispersion.", "check_against_measurements": {"summary": "Against measurements on dense films and bulk glasses of oxides and oxynitrides, this method's mean error, and its root-mean-square error in a change, were: density 1% low and 5% (45 cases); Young's modulus 18% low and 21% (29 cases); index 1% high and 3% (34 cases); dielectric constant κ 3% low and 37% (76 cases); Tauc gap 13% low and 23% (31 cases, and 1 with no value). Over amorphous materials of all sorts, they were 1% high and 2% for 50 bond lengths, and 1% high and 13% for 53 coordination numbers. No formation energy or thermal conductivity was compared.", "properties": {"density": {"bar": "met", "least_change_taken_as_resolved": "12%"}, "Young's modulus": {"bar": "missed, with an error in a change of 21% (23% among films), against a bar of 11% and 64% for predicting no change", "least_change_taken_as_resolved": "26%"}, "refractive index": {"bar": "missed, with an error in a change of 4.1% among films, against a bar of 3.5% and 19% for predicting no change", "least_change_taken_as_resolved": "7%"}, "dielectric constant κ": {"bar": "missed, with an error in a change of 37% (45% among films), against a bar of 15% and 90% for predicting no change", "least_change_taken_as_resolved": "57%"}, "Tauc gap": {"bar": "missed, with an error in a change of 23%, against a bar of 9% and 39% for predicting no change", "least_change_taken_as_resolved": "26%"}, "mean bond length": {"bar": "missed, with an error in a change of 2.7% among films, against a bar of 2% and 22% for predicting no change", "least_change_taken_as_resolved": "4%"}, "mean coordination number": {"bar": "missed, with an error in a change of 13% (15% among films), against a bar of 10% and 69% for predicting no change", "least_change_taken_as_resolved": "17%"}}}, "atoms_in_the_cell": {"Al": 4, "Hf": 26, "O": 66, "Zr": 4}, "density_g_per_cm3": 8.659, "youngs_modulus_gpa": 165.596, "mean_coordination": 6.382, "mean_bond_length_angstrom": 2.093, "formation_energy_ev_per_atom": -3.68, "bulk_modulus_gpa": 147.18, "shear_modulus_gpa": 63.085, "failures": [], "structure_from_the_learned_potential": {"cubic_cell_side_angstrom": 10.608, "positions_angstrom": {"Al": [[1.915, 8.733, 4.713], [3.095, 5.75, 6.807], [4.408, 8.007, 6.013], [5.681, 9.463, 3.912]], "Hf": [[3.147, 5.942, 3.627], [1.029, 0.629, 8.314], [3.278, 4.25, 0.831], [8.336, 0.665, 9.439], [5.796, 9.29, 9.116], [0.325, 3.728, 3.049], [5.963, 6.206, 9.359], [10.479, 6.246, 5.371], [4.547, 3.073, 4.02], [8.675, 4.066, 0.695], [4.501, 2.826, 8.514], [0.637, 5.662, 8.837], [0.669, 6.824, 1.663], [6.198, 6.075, 2.092], [7.817, 3.817, 4.118], [3.406, 8.644, 1.661], [2.099, 1.239, 3.181], [8.266, 0.897, 2.671], [5.081, 0.842, 1.056], [8.984, 8.53, 3.711], [1.937, 3.101, 6.268], [0.272, 10.559, 0.849], [6.782, 6.371, 5.971], [8.916, 8.569, 7.299], [3.779, 0.253, 6.384], [8.053, 3.731, 8.168]], "O": [[5.006, 5.429, 0.37], [9.905, 10.375, 3.431], [8.504, 1.697, 4.782], [2.001, 4.573, 9.971], [2.289, 9.818, 7.441], [8.956, 9.132, 9.401], [2.147, 10.239, 1.932], [8.196, 1.861, 7.627], [2.181, 7.825, 0.309], [4.199, 2.474, 10.491], [4.149, 9.784, 10.377], [10.384, 6.753, 10.334], [4.588, 7.244, 2.685], [6.617, 7.985, 10.409], [10.404, 4.861, 1.432], [4.573, 4.614, 2.716], [0.262, 8.288, 5.195], [2.765, 1.727, 7.751], [5.896, 8.047, 5.03], [0.367, 2.01, 6.891], [4.539, 7.541, 9.238], [3.397, 4.138, 7.57], [3.452, 4.486, 5.106], [7.936, 2.679, 10.08], [7.777, 4.626, 6.386], [8.54, 7.292, 5.429], [10.126, 6.901, 7.454], [2.434, 5.81, 1.732], [3.272, 1.894, 5.145], [10.042, 6.868, 3.282], [6.609, 5.531, 4.139], [10.137, 8.646, 1.46], [9.604, 4.528, 4.543], [7.221, 7.265, 7.874], [8.79, 0.241, 0.878], [10.317, 1.178, 9.745], [1.156, 4.975, 6.676], [2.275, 6.79, 8.126], [5.304, 1.384, 7.39], [5.535, 0.182, 5.109], [4.943, 9.824, 2.316], [6.067, 4.215, 8.591], [7.296, 10.091, 7.843], [1.438, 10.012, 9.88], [0.599, 1.655, 1.873], [4.027, 1.633, 2.661], [9.677, 4.377, 9.067], [1.543, 10.544, 4.777], [0.811, 2.366, 4.505], [2.298, 3.357, 2.51], [8.517, 9.86, 5.637], [7.279, 4.37, 2.12], [2.066, 7.892, 3.097], [6.233, 2.8, 4.966], [4.67, 9.198, 7.365], [6.414, 0.363, 10.141], [10.257, 10.192, 7.308], [3.642, 9.3, 4.947], [7.721, 5.744, 10.546], [1.238, 5.363, 4.002], [9.042, 2.873, 2.539], [7.347, 9.798, 3.328], [4.861, 6.378, 6.809], [2.861, 7.069, 5.482], [6.536, 1.641, 2.08], [7.724, 7.45, 2.187]], "Zr": [[8.621, 7.763, 0.257], [10.259, 0.558, 5.402], [7.096, 0.831, 6.14], [2.747, 8.532, 9.073]]}}, "structure_relaxed_by_dft": {"cubic_cell_side_angstrom": 10.576, "positions_angstrom": {"Al": [[1.901, 8.702, 4.712], [3.069, 5.725, 6.784], [4.391, 7.978, 6.002], [5.654, 9.419, 3.888]], "Hf": [[3.147, 5.933, 3.623], [1.026, 0.63, 8.304], [3.28, 4.233, 0.837], [8.32, 0.658, 9.394], [5.801, 9.24, 9.077], [0.332, 3.706, 3.04], [5.949, 6.174, 9.325], [10.433, 6.221, 5.35], [4.529, 3.071, 3.995], [8.659, 4.039, 0.689], [4.488, 2.807, 8.484], [0.632, 5.648, 8.824], [0.671, 6.79, 1.676], [6.185, 6.054, 2.08], [7.796, 3.799, 4.113], [3.394, 8.615, 1.657], [2.109, 1.237, 3.184], [8.225, 0.9, 2.66], [5.058, 0.841, 1.028], [8.98, 8.519, 3.685], [1.93, 3.094, 6.254], [0.271, 10.541, 0.876], [6.759, 6.35, 5.947], [8.889, 8.55, 7.261], [3.749, 0.247, 6.346], [8.032, 3.708, 8.136]], "O": [[4.987, 5.398, 0.366], [9.9, 10.381, 3.394], [8.469, 1.706, 4.75], [1.994, 4.553, 9.945], [2.267, 9.78, 7.413], [8.909, 9.1, 9.374], [2.135, 10.203, 1.948], [8.18, 1.85, 7.583], [2.171, 7.792, 0.305], [4.182, 2.464, 10.46], [4.135, 9.753, 10.338], [10.354, 6.74, 10.307], [4.585, 7.235, 2.69], [6.576, 7.944, 10.408], [10.388, 4.838, 1.423], [4.571, 4.615, 2.7], [0.238, 8.282, 5.171], [2.759, 1.717, 7.725], [5.882, 8.024, 5.024], [0.358, 2.012, 6.883], [4.528, 7.507, 9.195], [3.383, 4.121, 7.55], [3.437, 4.482, 5.097], [7.906, 2.665, 10.036], [7.767, 4.608, 6.353], [8.504, 7.277, 5.41], [10.085, 6.877, 7.433], [2.448, 5.8, 1.727], [3.258, 1.897, 5.12], [9.997, 6.829, 3.283], [6.569, 5.507, 4.128], [10.111, 8.618, 1.487], [9.585, 4.506, 4.529], [7.181, 7.255, 7.86], [8.762, 0.23, 0.873], [10.286, 1.183, 9.734], [1.147, 4.963, 6.649], [2.264, 6.764, 8.105], [5.284, 1.367, 7.359], [5.501, 0.182, 5.073], [4.933, 9.795, 2.29], [6.047, 4.189, 8.551], [7.275, 10.054, 7.794], [1.441, 9.993, 9.871], [0.628, 1.693, 1.858], [4.029, 1.617, 2.65], [9.647, 4.361, 9.045], [1.556, 10.513, 4.8], [0.796, 2.344, 4.5], [2.334, 3.355, 2.557], [8.505, 9.838, 5.598], [7.279, 4.368, 2.122], [2.057, 7.865, 3.095], [6.203, 2.791, 4.965], [4.648, 9.169, 7.344], [6.404, 0.35, 10.1], [10.208, 10.175, 7.313], [3.637, 9.261, 4.914], [7.699, 5.722, 10.515], [1.233, 5.359, 3.968], [9.025, 2.853, 2.516], [7.322, 9.769, 3.321], [4.838, 6.347, 6.78], [2.83, 7.06, 5.479], [6.514, 1.661, 2.051], [7.706, 7.432, 2.196]], "Zr": [[8.592, 7.743, 0.27], [10.232, 0.572, 5.39], [7.062, 0.83, 6.104], [2.741, 8.511, 9.053]]}}, "run_times": ["melt and quench on the learned potential PET-MAD-S 1.6 (with VASP's single points, to correct its pressure), 6 runs (100 to 102 atoms): 3,265 to 7,566 s each on 4 vCPUs (AMD EPYC, Intel Xeon).", "r²SCAN+rVV10 relaxation in VASP, 6 runs (100 to 102 atoms): 274 to 458 s each on 16 vCPUs (AMD EPYC, Intel Xeon).", "r²SCAN response to a field in VASP, 4 runs (100 to 102 atoms): 745 to 2,833 s each on 16 vCPUs (AMD EPYC, Intel Xeon).", "r²SCAN+rVV10 force constants in VASP, 4 runs (100 to 102 atoms): 513 to 777 s each on 16 vCPUs (AMD EPYC, Intel Xeon).", "r²SCAN+rVV10 elastic constants in VASP, 6 runs (100 to 102 atoms): 849 to 1,297 s each on 16 vCPUs (AMD EPYC, Intel Xeon).", "HSE06 levels in VASP, 4 runs (100 to 102 atoms): 192 to 214 s each on 16 vCPUs (AMD EPYC, Intel Xeon).", "r²SCAN optical spectrum in VASP, 4 runs (100 to 102 atoms): 576 to 693 s each on 16 vCPUs (AMD EPYC, Intel Xeon)."]}